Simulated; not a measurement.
{"formula": "YNi2Ga3", "space_group": "Cmcm", "property": "orbital make-up of the electronic states", "method": {"name": "r²SCAN, with Löwdin's projections of the states", "program": "our DFT code", "known_error": "In our tests on 61 crystals, our DFT code and VASP agreed within 0.05 eV on a centre and 1 point on a share nine times in ten, but another choice of orbitals often changes a share by 10 to 60% of itself, and typically moves a centre by 0.1 eV, or by 0.3 for an early metal's d and 0.7 for a metal's p."}, "notes": ["Our DFT code projects the states on free atoms' orbitals, made orthogonal by Löwdin's method, and our own script averages over energy, so counts and shares are approximate.", "A shell's centre is the mean energy of the middle 80% of its filled states, over all its element's atoms, and its marks are the means around their 10% and 90% points. Its count includes its share of the bonds, so a formally empty shell has one too.", "Energies are from the Fermi level, and states are counted down to −12 eV, or −17 for Y 4d, Ga 4s and Ga 4p. A shell may have gaps between its marks, so its centre is a mean and needn't be a level. Weight in a distant band can pull a mark far out, and the centre too.", "Densities of states are of both spins, and are converged to about 5%, except beside narrow peaks and in dips. Those at the Fermi level are averaged over about 0.1 eV, so beside a steep edge they take in its tail.", "The rest of the states lies in shells that aren't named, such as most elements' outer s, or in no orbital, as between the atoms. Most metals' empty p shells aren't projected on, so their neighbours' counts and shares take in part of that weight.", "The d shell of Y is wide enough to take in part of the neighbours' states, so its weight in the filled states and at the Fermi level can be too high."], "structure": {"cell": {"a": 9.511, "b": 7.779, "c": 5.099}, "sites": [["Y", "4c", 0, 0.1602, 0.25], ["Ni", "8e", 0.2868, 0, 0], ["Ga", "4c", 0, 0.5499, 0.25], ["Ga", "8g", 0.1836, 0.7805, 0.25]], "relaxed_in": "r²SCAN", "starting_structure": "a calculated one from the Alexandria database"}, "values": {"filled_shells": {"Y 4d": {"electrons_per_atom": 2.1, "centre_eV": -2.49, "lower_mark_eV": -7.2, "upper_mark_eV": -0.4}, "Ni 3d": {"electrons_per_atom": 8.9, "centre_eV": -2.22, "lower_mark_eV": -3.6, "upper_mark_eV": -1.1}, "Ga 4s": {"electrons_per_atom": 1.1, "centre_eV": -7.26, "lower_mark_eV": -10.2, "upper_mark_eV": -3.3}, "Ga 4p": {"electrons_per_atom": 2.4, "centre_eV": -3.73, "lower_mark_eV": -8.1, "upper_mark_eV": -0.9}}, "states_at_the_fermi_level_per_eV_per_atom": 0.45, "mean_states_per_eV_per_atom_in_ranges_from_the_fermi_level": {"−1.5 to 0 eV": 0.67, "−0.3 to 0 eV": 0.39, "0 to 0.3 eV": 0.47, "0 to 1.5 eV": 0.41}, "shares_at_the_fermi_level_percent": {"Ni 3d": 42, "Ga 4p": 26, "Y 4d": 25, "Ga 4s": 2, "the rest": 4}, "states_at_the_fermi_level_per_eV_per_atom_of_its_element": {"Y 4d": 0.68, "Ni 3d": 0.57, "Ga 4s": 0.02, "Ga 4p": 0.24}}, "ground_state": {"method": "r²SCAN", "program": "our DFT code", "energy_above_hull_meV_per_atom": 25, "magnetic_order": "none"}, "notes_on_the_results": {"notes": ["Within 1.5 eV of the Fermi level the density of states, per eV and atom and averaged over about 0.1 eV, is highest (1.45) at −1.40 eV. It stays above half of that from −2.73 to −1.18 eV, which reaches beyond those 1.5 eV. Within 1.5 eV of the Fermi level it is lowest (0.24) at +0.80 eV.", "The remaining notes are on the crystal's structure and ground state.", "Another structure of this formula, one from OQMD in space group P6/mmm, lies 17 meV per atom below the crystal."]}, "run_times": {"this_property": ["Our DFT code, r²SCAN single point with density of states (12 atoms, 252 k-points, 1,573-point k-mesh for the density of states): 37 s on 16 vCPUs (Intel Xeon)."]}}